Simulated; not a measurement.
{"formula": "Cs2Cu2NpSe4", "space_group": "C2/m", "property": "relaxed structure and formation energy", "method": {"name": "r²SCAN+rVV10", "program": "dft", "known_error": "On compounds of Pa to Cm in our tests, with or without rVV10, it missed over 50 measured formation enthalpies by 0.07 to 0.08 eV per atom and 147 volumes by 2.2% on average."}, "notes": ["A learned potential took the relaxation's first steps, and DFT finished it. No distortion of lower symmetry was looked for, except any that an order of spins or orbitals brings, so the crystal may be unstable against one.", "The hull is built from a list of measured and predicted phases of these elements, in the same method. Most of those were relaxed by a learned potential and then loosely by DFT, which in a few left the potential's cell as it was.", "In our tests the cohesive energies of 22 transition metals missed by 0.4 eV per atom on average, and a compound carries its elements' errors in proportion.", "In our tests the cohesive energies of Th to Cm missed by up to 1 eV per atom.", "A label such as Se1 counts that element's sites, in the structure's order.", "The formation energy is relative to bcc Cs, fcc Cu, α-Np and trigonal Se.", "Our list of phases has no other structure of this formula, so none was compared.", "A partly filled 5f shell has several states in r²SCAN, and a calculation can end in one that is up to 0.1 eV per atom above the lowest, with another gap and another ranking of the magnetic orders.", "The moments on neptunium are the spins alone, without the orbital moment, which opposes the spin and is usually as large or larger. The real moments on neptunium, and their order, may be quite different, or they may vanish.", "Neptunium has no stable isotope, so this crystal is radioactive.", "r²SCAN+rVV10 can choose the wrong magnetic order, or give one to a crystal that really has none."], "caution": "Some of these results are doubtful; see the notes after them.", "structure": {"cell": {"a": 14.986, "b": 4.138, "c": 8.353, "beta": 108.1}, "sites": [["Cs", "4i", 0.1394, 0, 0.5603], ["Cu", "4i", 0.321, 0, 0.0159], ["Np", "2a", 0, 0, 0], ["Se", "4i", 0.1957, 0, 0.1555], ["Se", "4i", 0.4777, 0, 0.2218]], "relaxed_in": "r²SCAN+rVV10", "before_relaxation": {"source": "a calculated one from the Alexandria database", "space_group": "C2/m", "cell": {"a": 15.195, "b": 4.199, "c": 8.463, "beta": 108.05}, "sites": [["Cs", "4i", 0.139, 0, 0.5664], ["Cu", "4i", 0.3229, 0, 0.0168], ["Np", "2a", 0, 0, 0], ["Se", "4i", 0.195, 0, 0.1525], ["Se", "4i", 0.4798, 0, 0.2186]]}}, "values": {"formation_energy_eV_per_atom": -1.219, "energy_above_hull_meV_per_atom": 0, "cohesive_energy_eV_per_atom": 4.06, "band_gap_eV": 0.48, "gap_is_direct": false, "least_direct_gap_eV": 0.68, "density_g_per_cm3": 6.38, "volume_Å3_per_atom": 27.35, "magnetic_order": "antiferromagnetic", "kind_of_order_is_decided_in_this_method": false, "net_moment_μB_per_formula_unit": 0.0, "dimensions_of_bonding": 3, "is_polar": false, "nearest_neighbours_Å": {"Cu–Se": 2.44, "Np–Se": 2.81, "Cs–Se": 3.52}, "neighbours": {"Cs": "7 Se (2 at 3.52, 2 at 3.56 and 3 at 3.73 Å)", "Cu": "4 Se (1 at 2.44, 2 at 2.48 and 1 at 2.50 Å) and 2 Cu at 2.92 Å [CuSe₄ tetrahedron]", "Np": "6 Se (2 at 2.81 and 4 at 2.87 Å) [NpSe₆ octahedron]", "Se1": "3 Cu (2 at 2.48 and 1 at 2.50 Å), 1 Np at 2.81 Å and 3 Cs (2 at 3.52 and 1 at 3.73 Å)", "Se2": "1 Cu at 2.44 Å, 2 Np at 2.87 Å and 4 Cs (2 at 3.56 and 2 at 3.73 Å)"}, "shortest_distances_of_other_pairs_Å": {"Cu–Np": 3.42, "Cs–Cu": 3.93, "Cs–Cs": 3.98}, "lowest_mixture_of_other_formulas": [{"formula": "CsCuNpSe3", "space_group": "Cmcm", "share_of_atoms": 0.667, "formation_energy_eV_per_atom": -1.392, "structure_is_by_analogy": true}, {"formula": "CsCuSe", "space_group": "Cmcm", "share_of_atoms": 0.333, "formation_energy_eV_per_atom": -0.83, "structure_is_from": "Alexandria"}], "energy_above_that_mixture_meV_per_atom": -14}, "notes_on_the_results": {"notes": ["Through its 4 Se, Cu shares edges with 2 Cu and 2 Np, and corners with 2 Cu (Cu–Se–Cu 113°) and 1 Np. Through its 6 Se, Np shares edges with 4 Cu and 2 Np, and corners with 2 Cu. That count leaves out Cs.", "The magnetic order is undecided, since the lowest states are too close to rank with confidence.", "The gap depends on the order: in r²SCAN+rVV10 and on the same k-points, another state, with a net moment of 3.0 μB per formula unit, has a gap that is 0.08 eV narrower.", "Its gap is called direct or indirect in the zone of the magnetic cell, which is twice as large as the crystal's primitive cell and folds its bands. r²SCAN puts the filled 5f levels of neptunium too high and the empty ones too low, so the real gap may be much wider than r²SCAN's.", "Its bands and formation energy have no values with spin–orbit coupling, since the further runs for that didn't find the crystal's gap again, even without the coupling. In r²SCAN+rVV10 their gaps are 0.41 eV with it and 0.43 eV without it, on their own k-mesh."]}, "run_times": {"relaxation_and_ground_state": ["The learned potential PET-OMat, first guess at the structure, which DFT may not use (9 atoms): 12 s on 4 vCPUs (Intel Xeon).", "r²SCAN+rVV10 single point, 5 runs (9 atoms, spin-polarised): from 96 s to 2.6 min (both of those: 72 k-points, light settings) on 4 vCPUs (Intel Xeon), summing to 10 min.", "r²SCAN+rVV10 single point, 8 runs (spin-polarised): from 44 s (18 atoms, 36 k-points, light settings) to 2.4 min (9 atoms, 192 k-points) on 16 vCPUs (Intel Xeon), summing to 9.6 min.", "r²SCAN+rVV10 relaxation (9 atoms, 80 k-points, spin-polarised, 7 steps): 3.5 min on 16 vCPUs (Intel Xeon).", "r²SCAN+rVV10 single point with band energies, 3 runs (18 atoms, spin-polarised): from 53 s (24 k-points, bands at 12 k-points) to 4.9 min (80 k-points, bands at 109 k-points) on 16 vCPUs (Intel Xeon), summing to 8.3 min.", "r²SCAN+rVV10+SOC single point with band energies (18 atoms, 24 k-points, bands at 12 k-points): 9.8 min on 16 vCPUs (Intel Xeon).", "Together these used 9.0 vCPU-hours."]}}